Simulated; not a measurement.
{"formula": "Mg2Pt3Ga5", "space_group": "Cmc2_1", "property": "orbital make-up of the electronic states", "method": {"name": "r²SCAN, with Löwdin's projections of the states", "program": "our DFT code", "known_error": "In our tests on 61 crystals, our DFT code and VASP agreed within 0.05 eV on a centre and 1 point on a share nine times in ten, but another choice of orbitals often changes a share by 10 to 60% of itself, and typically moves a centre by 0.1 eV, or by 0.3 for an early metal's d and 0.7 for a metal's p."}, "notes": ["Our DFT code projects the states on free atoms' orbitals, made orthogonal by Löwdin's method, and our own script averages over energy, so counts and shares are approximate.", "A shell's centre is the mean energy of the middle 80% of its filled states, over all its element's atoms, and its marks are the means around their 10% and 90% points. Its count includes its share of the bonds, so a formally empty shell has one too.", "Energies are from the Fermi level, and states are counted down to −12 eV, or −17 for Ga 4s and Ga 4p. A shell may have gaps between its marks, so its centre is a mean and needn't be a level. Weight in a distant band can pull a mark far out, and the centre too.", "Densities of states are of both spins, and are converged to about 5%, except beside narrow peaks and in dips. Those at the Fermi level are averaged over about 0.1 eV, so beside a steep edge they take in its tail.", "The rest of the states lies in shells that aren't named, such as most elements' outer s, or in no orbital, as between the atoms. Most metals' empty p shells aren't projected on, so their neighbours' counts and shares take in part of that weight.", "These states are calculated without spin–orbit coupling, which would split Pt 5d."], "structure": {"cell": {"a": 4.036, "b": 23.76, "c": 7.06}, "sites": [["Mg", "4a", 0, 0.0235, 0], ["Mg", "4a", 0, 0.3188, 0.1255], ["Pt", "4a", 0, 0.113, 0.7739], ["Pt", "4a", 0, 0.268, 0.6392], ["Pt", "4a", 0, 0.4554, 0.7822], ["Ga", "4a", 0, 0.0995, 0.3977], ["Ga", "4a", 0, 0.2052, 0.337], ["Ga", "4a", 0, 0.207, 0.9356], ["Ga", "4a", 0, 0.3771, 0.529], ["Ga", "4a", 0, 0.4449, 0.1541]], "relaxed_in": "r²SCAN", "starting_structure": "a calculated one from the Alexandria database"}, "values": {"filled_shells": {"Pt 5d": {"electrons_per_atom": 9.1, "centre_eV": -3.96, "lower_mark_eV": -5.7, "upper_mark_eV": -2.4}, "Ga 4s": {"electrons_per_atom": 1.2, "centre_eV": -6.82, "lower_mark_eV": -9.9, "upper_mark_eV": -1.6}, "Ga 4p": {"electrons_per_atom": 2.3, "centre_eV": -3.97, "lower_mark_eV": -8.3, "upper_mark_eV": -0.6}}, "states_at_the_fermi_level_per_eV_per_atom": 0.43, "mean_states_per_eV_per_atom_in_ranges_from_the_fermi_level": {"−1.5 to 0 eV": 0.34, "−0.3 to 0 eV": 0.37, "0 to 0.3 eV": 0.39, "0 to 1.5 eV": 0.3}, "shares_at_the_fermi_level_percent": {"Ga 4p": 56, "Pt 5d": 19, "Ga 4s": 11, "the rest": 13}, "states_at_the_fermi_level_per_eV_per_atom_of_its_element": {"Pt 5d": 0.28, "Ga 4s": 0.094, "Ga 4p": 0.49}}, "ground_state": {"method": "r²SCAN", "program": "our DFT code", "energy_above_hull_meV_per_atom": 71, "magnetic_order": "none"}, "notes_on_the_results": {"notes": ["Within 1.5 eV of the Fermi level the density of states, per eV and atom and averaged over about 0.1 eV, is highest (0.43) at the Fermi level. Within 1.5 eV of the Fermi level it is lowest (0.20) at +0.95 eV."]}, "run_times": {"this_property": ["Our DFT code, r²SCAN single point with density of states (20 atoms, 405 k-points, 2,890-point k-mesh for the density of states): 9.7 min on 16 vCPUs (Intel Xeon)."]}}